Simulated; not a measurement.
{"reaction": "[AlCl2(NMe2)]2 → 2 AlCl2(NMe2)", "what": "Splitting the dimer of dichloro(dimethylamido)aluminium, in the gas", "ligands": {"NMe2": "dimethylamido"}, "about": "Each species is calculated as one uncharged molecule in vacuum, in its lowest form found, whatever its form in a real solid, liquid or vapour. Molecules are chosen to fill series, and some have never been made.", "series": ["Splitting the dimer of MCl2(NMe2), in the gas", "Splitting the dimer of Al(NMe2)Z2, in the gas", "Splitting the dimer of AlCl2Z, in the gas"], "method": {"program": "The DFT code, in Gaussian basis sets, with all electrons and scalar relativity (X2C).", "structures": "Shapes, conformers and spins were searched with the learned potential OrbMol-v2. The lowest few of each spin were then relaxed in PBE0-D3(BJ), which also gave the harmonic vibrations. That used x2c-TZVPPall on C and H, and the energies' basis on other atoms.", "energies": "Single points on those structures, each with a search for lower electronic states, in x2c-TZVPPall (quadruple zeta from K on) with added diffuse functions, and with no counterpoise correction. Open shells are unrestricted, and so is a singlet where that lowers it. Each species has the spin that is lowest in ωB97M-V, which is the main method. ωB97M(2) is a double hybrid.", "CCSD(T)": "On restricted Hartree–Fock orbitals, in x2c-TZVPPall, plus MP2's change on going to x2c-QZVPPall with added diffuse functions. Hf to Hg instead have cc-pwCVTZ-PP and cc-pwCVQZ-PP, with core potentials. The valence is correlated, with any shells just under it, and the rest is frozen. It isn't extrapolated to a complete basis.", "thermal_terms": "An ideal gas at 1 bar, of rigid rotors with PBE0-D3(BJ)'s unscaled harmonic vibrations. The entropy of modes under about 100 cm⁻¹ is damped by Grimme's formula. Only one conformer counts, so entropies and free energies of floppy molecules are rough. All the methods share these terms, and the spin–orbit shift.", "charges_and_bond_orders": "Intrinsic charges and spin populations come from the DFT code's own form of intrinsic atomic orbitals, and bond orders are Wiberg–Mayer indices in similar orbitals.", "spin_orbit_coupling": "Only degenerate radicals' first-order lowering is counted, from their PBE0 orbitals, or for a free atom from the DFT code's built-in PBE atom."}, "check_against_measurements": "This reaction counts as unchecked, as the check had too few cases like it. On 20 measured enthalpies of splitting dimers (halides of Li, Na, K, Al, Ga, In, Sn and Fe, and Al2Me6), ωB97M-V is off by a mean of 5 kJ/mol (3.1%), and passes the marks that were set beforehand.", "check_of_the_search": "Of 139 random reactions that were searched again, with 2.5 times the effort and other random starts, 0 of 263 species and 2 of 32 saddles came out over 4 kJ/mol lower. The largest fall in a barrier was 41 kJ/mol (13%). The reaction enthalpies moved by a mean of 0.1 kJ/mol (0.04%). That leaves out 1 whose repeat hadn't ended.", "products_less_reactants": {"enthalpy_at_298_K_kJ_per_mol": {"ωB97M-V": 277.0, "PBE0-D3(BJ)": 276.2, "r²SCAN-D4": 270.3, "ωB97M(2)": 276.0, "CCSD(T)": 275.3}, "agreement": "The 5 values agree on its sign. They span 7 kJ/mol, or 2% of ωB97M-V's.", "its_parts_kJ_per_mol": {"ωB97M-V electronic energy": 285.6, "spin–orbit shift": 0.0, "PBE0-D3(BJ) zero-point energy": -10.7, "heating to 298 K": 2.1}, "PBE0-D3(BJ)_entropy_at_298_K_J_per_mol_K": 215, "ωB97M-V_Gibbs_energy_at_1_bar_kJ_per_mol": {"298 K": 213, "500 K": 169, "700 K": 127}, "D3(BJ)_dispersion's_part_of_PBE0's_value_kJ_per_mol": 40.9}, "ceilings_on_the_rate": {"method": "A rough ceiling, as no path was searched: the equilibrium constant, times the rate at which the two products would rejoin if every collision of hard spheres 5 Å across did so, and at most kT/h. A barrier to rejoining, a change of spin or the need to line up makes the real rate lower, perhaps by powers of ten. It's the forward rate alone, in the high-pressure limit, so a small molecule at a reactor's pressure can be far slower, and a surface far faster. The rates aren't checked against measurements, and an error of 10 kJ/mol changes one 8-fold at 300 °C. The methods share their entropies, whose error can be tenfold too, and isn't in the spread.", "200 °C": {"log10_of_the_rate_per_s": {"ωB97M-V": -10.0, "PBE0-D3(BJ)": -9.9, "r²SCAN-D4": -9.2, "ωB97M(2)": -9.9, "CCSD(T)": -9.8}, "spread_across_methods_in_powers_of_ten": 0.7, "in_ωB97M-V": {"set_by": "the products' parting", "ΔH_kJ_per_mol": 275, "log10_of_the_prefactor_of_exp(−ΔH/RT)_per_s": 20.3}}, "300 °C": {"log10_of_the_rate_per_s": {"ωB97M-V": -4.7, "PBE0-D3(BJ)": -4.6, "r²SCAN-D4": -4.1, "ωB97M(2)": -4.6, "CCSD(T)": -4.5}, "spread_across_methods_in_powers_of_ten": 0.6, "in_ωB97M-V": {"set_by": "the products' parting", "ΔH_kJ_per_mol": 273, "log10_of_the_prefactor_of_exp(−ΔH/RT)_per_s": 20.2}}, "400 °C": {"log10_of_the_rate_per_s": {"ωB97M-V": -1.0, "PBE0-D3(BJ)": -1.0, "r²SCAN-D4": -0.5, "ωB97M(2)": -0.9, "CCSD(T)": -0.9}, "spread_across_methods_in_powers_of_ten": 0.5, "in_ωB97M-V": {"set_by": "the products' parting", "ΔH_kJ_per_mol": 271, "log10_of_the_prefactor_of_exp(−ΔH/RT)_per_s": 20.0}}}, "species": [{"species": "[AlCl2(NMe2)]2", "name": "dichloro(dimethylamido)aluminium dimer", "formula": "C4H12Al2Cl4N2", "spin": "singlet", "starts_relaxed": {"by the learned potential": 64, "by DFT, until clearly higher": 2}, "in_PBE0-D3(BJ)": {"bonds_to_the_centre": [{"ligand": "Cl", "count": 4, "distances_Å": {"Al–Cl": 2.108}, "bond_order": 0.89, "relaxed_force_constant_N_per_m": 239, "ligand's_intrinsic_charge_e": -0.39}, {"ligand": "NMe2", "count": 2, "binds": "bridging", "distances_Å": {"Al–N": [1.941, 1.942]}, "sum_of_those_bonds'_orders": 0.99, "ligand's_intrinsic_charge_e": -0.26}], "angles_degrees": {"Cl–Al–Cl": [116], "Cl–Al–N": [111, 113], "N–Al–N": [90]}, "distance_between_the_centres_Å": 2.733, "bond_order_between_the_centres": 0.06, "centre's_charge_e": {"intrinsic": 1.03, "Bader": 2.44}, "dipole_moment_D": 1.3, "highest_filled_level_eV": -8.56, "orbital_gap_eV": 7.99, "zero_point_energy_kJ_per_mol": 462.3, "entropy_at_298_K_J_per_mol_K": 542, "strongest_harmonic_infrared_bands_[cm⁻¹,km/mol]": [[565, 90], [597, 617], [941, 166], [1493, 100], [3041, 103]], "atoms_Å": "Al 0.000 0.000 0.000; Cl -0.456 1.330 1.570; Cl 1.879 -0.948 0.091; C -1.038 2.057 -1.700; N -0.310 0.772 -1.755; C 0.885 0.934 -2.602; H -1.348 2.358 -2.703; H -0.400 2.834 -1.275; H -1.930 1.975 -1.081; H 1.441 0.002 -2.660; H 0.594 1.232 -3.613; H 1.539 1.707 -2.189; Al -1.457 -0.731 -2.194; Cl -3.377 -0.136 -2.827; Cl -0.450 -2.118 -3.418; C -2.665 -0.970 0.391; N -1.417 -1.285 -0.333; C -1.068 -2.697 -0.093; H -2.531 -1.129 1.463; H -3.479 -1.605 0.035; H -2.955 0.069 0.237; H -0.151 -2.958 -0.615; H -0.925 -2.875 0.976; H -1.870 -3.350 -0.448"}}, {"species": "AlCl2(NMe2)", "name": "dichloro(dimethylamido)aluminium", "formula": "C2H6AlCl2N", "spin": "singlet", "starts_relaxed": {"by the learned potential": 24, "by DFT, until clearly higher": 1}, "in_PBE0-D3(BJ)": {"bonds_to_the_centre": [{"ligand": "Cl", "count": 2, "distances_Å": {"Al–Cl": 2.084}, "bond_order": 0.94, "relaxed_force_constant_N_per_m": 265, "ligand's_intrinsic_charge_e": -0.37}, {"ligand": "NMe2", "count": 1, "distances_Å": {"Al–N": 1.751}, "bond_order": 0.91, "relaxed_force_constant_N_per_m": 422, "ligand's_intrinsic_charge_e": -0.35}], "angles_degrees": {"Cl–Al–Cl": [119], "Cl–Al–N": [120]}, "centre's_charge_e": {"intrinsic": 1.08, "Bader": 2.4}, "dipole_moment_D": 2.26, "highest_filled_level_eV": -6.86, "orbital_gap_eV": 6.0, "zero_point_energy_kJ_per_mol": 225.8, "entropy_at_298_K_J_per_mol_K": 379, "strongest_harmonic_infrared_bands_[cm⁻¹,km/mol]": [[611, 180], [1034, 128], [1219, 76], [2996, 166], [3035, 76]], "atoms_Å": "Al 0.000 0.000 0.000; Cl -0.150 0.585 1.995; Cl 1.377 0.951 -1.242; C -0.979 -1.739 -1.995; N -1.021 -1.278 -0.626; C -1.997 -1.987 0.171; H -0.723 -2.805 -2.047; H -1.952 -1.610 -2.486; H -0.236 -1.186 -2.571; H -2.005 -1.619 1.197; H -3.007 -1.865 -0.240; H -1.780 -3.062 0.198"}}], "notes_on_the_results": {"remarks": ["The dimer is bridged by 2 NMe2."]}, "run_times": ["search over shapes, conformers and spins, with the learned potential OrbMol-v2, 2 runs (12 to 24 atoms): 38 to 345 s each on 4 vCPUs (AMD EPYC).", "PBE0-D3(BJ) relaxations and vibrations, in the DFT code (24 atoms): 346 s on 16 vCPUs (AMD EPYC).", "single points in four functionals, with PBE0's charges and bond orders, in the DFT code (24 atoms): 111 s on 16 vCPUs (AMD EPYC).", "PBE0-D3(BJ) relaxations and vibrations, in the DFT code (12 atoms): 112 s on 4 vCPUs (AMD EPYC).", "single points in four functionals, with PBE0's charges and bond orders, in the DFT code (12 atoms): 87 s on 4 vCPUs (AMD EPYC).", "CCSD(T) in a triple-zeta basis, and MP2 in a quadruple-zeta one, in the DFT code (24 atoms): 36 s on one H200.", "CCSD(T) in a triple-zeta basis, and MP2 in a quadruple-zeta one, in the DFT code (12 atoms): 52 s on 16 vCPUs (AMD EPYC)."]}